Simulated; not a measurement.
{"formula": "K2Ag2TiTe4", "space_group": "C222", "property": "relaxed structure and formation energy", "method": {"name": "r²SCAN+rVV10", "program": "dft"}, "notes": ["A learned potential took the relaxation's first steps, and DFT finished it. No distortion of lower symmetry was looked for, except any that an order of spins or orbitals brings, so the crystal may be unstable against one.", "The values with spin–orbit coupling rest on a further run, with no atom moved. All the others leave it out.", "The hull is built from a list of measured and predicted phases of these elements, in the same method. Most of those were relaxed by a learned potential and then loosely by DFT, which in a few left the potential's cell as it was.", "In our tests the cohesive energies of 22 transition metals missed by 0.4 eV per atom on average, and a compound carries its elements' errors in proportion.", "A label such as Ag1 counts that element's sites, in the structure's order.", "The formation energy is relative to bcc K, fcc Ag, ω-Ti (lower in r²SCAN+rVV10 than its usual form) and trigonal Te.", "r²SCAN+rVV10 puts Cu's and Ag's filled d levels too high, so such a compound's gap is typically 0.6 to 1.1 eV too narrow, and can close."], "values": {"formation_energy_eV_per_atom": -0.799, "energy_above_hull_meV_per_atom": 0, "cohesive_energy_eV_per_atom": 3.37, "band_gap_eV": 0.99, "gap_is_direct": false, "least_direct_gap_eV": 1.1, "density_g_per_cm3": 4.91, "volume_Å3_per_atom": 32.02, "magnetic_order": "none", "formation_energy_with_spin_orbit_eV_per_atom": -0.793, "band_gap_with_spin_orbit_eV": 0.98, "least_direct_gap_with_spin_orbit_eV": 1.09, "dimensions_of_bonding": 3, "is_polar": false, "nearest_neighbours_Å": {"Ti–Te": 2.65, "Ag–Te": 2.77, "K–Te": 3.65}, "neighbours": {"K": "8 Te at 3.65 to 3.83 Å [KTe₈ cube]", "Ag1": "4 Te at 2.77 Å and 2 Ti at 3.18 Å [AgTe₄ tetrahedron, angles 105 to 115°]", "Ag2": "4 Te at 2.77 Å and 2 Ti at 3.16 Å [AgTe₄ tetrahedron, angles 105 to 115°]", "Ti": "4 Te at 2.65 Å and 4 Ag (2 at 3.16 and 2 at 3.18 Å) [TiTe₄ tetrahedron, angles 105 to 112°]", "Te": "1 Ti at 2.65 Å, 2 Ag at 2.77 Å and 4 K at 3.65 to 3.83 Å"}, "lowest_mixture_of_other_formulas": [{"formula": "KAgTe", "space_group": "P6_3/mmc", "share_of_atoms": 0.667, "formation_energy_eV_per_atom": -0.743, "structure_is_by_analogy": true}, {"formula": "TiTe2", "space_group": "P-3m1", "share_of_atoms": 0.333, "formation_energy_eV_per_atom": -0.83, "structure_is_from": "the Materials Project"}], "energy_above_that_mixture_meV_per_atom": -27}, "structure": {"cell": {"a": 6.351, "b": 14.347, "c": 6.325}, "sites": [["K", "4k", 0.25, 0.25, 0.2555], ["Ag", "2a", 0, 0, 0], ["Ag", "2c", 0.5, 0, 0.5], ["Ti", "2b", 0, 0.5, 0], ["Te", "8l", 0.2341, 0.3874, 0.7661]], "relaxed_in": "r²SCAN+rVV10", "before_relaxation": {"source": "a calculated one, made by putting other elements into a structure from the Materials Project or the Crystallography Open Database and relaxing it with the learned potential PET-OMat", "space_group": "C222", "cell": {"a": 6.439, "b": 14.786, "c": 6.428}, "sites": [["K", "4k", 0.25, 0.25, 0.2511], ["Ag", "2a", 0, 0, 0], ["Ag", "2c", 0.5, 0, 0.5], ["Ti", "2b", 0, 0.5, 0], ["Te", "8l", 0.2303, 0.3892, 0.7696]]}}, "notes_on_the_results": {"notes": ["Through its 4 Te, each Ag shares edges with 2 Ti, and corners with 4 Ag (Ag–Te–Ag 108°). Through its 4 Te, Ti shares edges with 4 Ag. That count leaves out K.", "Another structure of this formula, one built by analogy with a form of K₂Ag₂TiS₄, in space group P4_2/mcm, lies 6 meV per atom above the crystal.", "No moments survive from a start with parallel spins.", "The band gap is indirect, from the zone-boundary point k = (0, 0, 0.5) to the zone-boundary point k = (0, 1, 0). The least direct gap lies at the zone-boundary point k = (0, 0, 0.5). Here k is in the reciprocal axes of the conventional cell."], "on_the_method": {"known_error": "On compounds with a large volume per atom in our tests, it missed measured formation enthalpies by 0.06 eV per atom and volumes by 1.7% on average. Its competing phases and elements may have used any of our builds. Put on one zero, their energies agreed within 0.13 meV per atom in nine of ten, but about one magnetic run in fifty ended in another state."}}, "run_times": {"relaxation_and_ground_state": ["r²SCAN+rVV10 single point, 3 runs (9 atoms): from 11 s (144 k-points) to 40 s (36 k-points, spin-polarised) on 4 vCPUs, summing to 66 s.", "r²SCAN+rVV10 relaxation (9 atoms, 36 k-points, 5 steps): 11 s on 4 vCPUs (AMD EPYC).", "r²SCAN+rVV10 single point with band energies (9 atoms, 36 k-points, bands at 64 k-points): 8 s on 16 vCPUs (AMD EPYC).", "r²SCAN+rVV10 single point with band energies, 2 runs (9 atoms, 36 k-points): 24 s (bands at 15 k-points) and 24 s (bands at 11 k-points) on 4 vCPUs (Intel Xeon).", "r²SCAN+rVV10+SOC single point with band energies (9 atoms, 24 k-points, bands at 9 k-points): 10 s on 16 vCPUs (AMD EPYC).", "Together these used 13 vCPU-minutes."]}}